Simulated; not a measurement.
{"formula": "GeSiS4", "space_group": "I-4", "property": "elastic stiffness", "method": {"name": "r²SCAN, from the stresses under strains of about 1% with the atoms relaxed, at 0 K", "program": "dft", "known_error": "In our tests of r²SCAN on semiconductors and insulators without moments, the bulk modulus was typically 6% from the measured one (167 crystals), and the shear modulus 4%, mostly too high (57)."}, "notes": ["The constants are the independent ones, in Voigt's notation, with x along a and y in the plane of a and b.", "The first three moduli are a polycrystal's, as Hill's means of Reuss's and Voigt's bounds, and they give the sound speeds and the Debye temperature. The hydrostatic bulk modulus is a single crystal's, in the limit of zero pressure. The minimum conductivity is Cahill's estimate of what vibrations alone would carry in the same solid fully disordered, at high temperature, and isn't the crystal's.", "An elastically stable crystal can still have unstable vibrations.", "The remaining notes are on the crystal's structure and ground state.", "The gap in r²SCAN is typically 20 to 30% too narrow, by our tests."], "caution": "Some of these results are doubtful; see the notes after them.", "structure": {"cell": {"a": 5.62, "c": 8.846}, "sites": [["Ge", "2a", 0, 0, 0], ["Si", "2c", 0, 0.5, 0.25], ["S", "8g", 0.2229, 0.2592, 0.1288]], "relaxed_in": "r²SCAN", "starting_structure": "a calculated one from the Alexandria database"}, "values": {"bulk_modulus_GPa": 26.8, "shear_modulus_GPa": 18.8, "young_modulus_GPa": 45.8, "poisson_ratio": 0.22, "elastically_stable": true, "elastic_constants_GPa": {"C11": 51.9, "C12": -1.5, "C13": 26.7, "C33": 49.5, "C44": 31.9, "C66": 14.8, "C16": -0.1}, "density_g_per_cm3": 2.72, "hydrostatic_bulk_modulus_GPa": 25.1, "bulk_modulus_bounds_GPa": [25.1, 28.6], "shear_modulus_bounds_GPa": [15.2, 22.5], "universal_anisotropy_index": 2.5, "bulk_over_shear_modulus": 1.43, "young_moduli_along_x_y_z_GPa": [30.8, 30.8, 21.2], "linear_compressibilities_along_x_y_z_per_TPa": [21.3, 21.3, -2.81], "longitudinal_sound_speed_km_per_s": 4.37, "transverse_sound_speed_km_per_s": 2.63, "mean_sound_speed_km_per_s": 2.91, "debye_temperature_K": 303, "minimum_lattice_thermal_conductivity_W_per_m_K": 0.66}, "ground_state": {"method": "r²SCAN", "program": "dft", "energy_above_hull_meV_per_atom": 9, "magnetic_order": "none"}, "notes_on_the_results": {"notes": ["The crystal is so anisotropic that its polycrystal's shear modulus, and what follows from that, is only a rough guide."]}, "run_times": {"this_property": ["r²SCAN relaxation in a fixed cell for the elastic constants, 3 runs (6 atoms, 5×5×5 k-mesh): from 6 s (2 steps) to 19 s (5 steps) on 4 vCPUs (AMD EPYC), summing to 42 s.", "r²SCAN relaxation in a fixed cell for the elastic constants, 2 runs (6 atoms, 5×5×5 k-mesh, 5 steps): 15 to 18 s each on 16 vCPUs.", "Together these used 12 vCPU-minutes."]}}